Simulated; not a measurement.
{"formula": "Ca2Pt3CuGe4", "space_group": "P-4m2", "property": "orbital make-up of the electronic states", "method": {"name": "r²SCAN, with Löwdin's projections of the states", "program": "our DFT code", "known_error": "In our tests on 61 crystals, our DFT code and VASP agreed within 0.05 eV on a centre and 1 point on a share nine times in ten, but another choice of orbitals often changes a share by 10 to 60% of itself, and typically moves a centre by 0.1 eV, or by 0.3 for an early metal's d and 0.7 for a metal's p."}, "notes": ["Our DFT code projects the states on free atoms' orbitals, made orthogonal by Löwdin's method, and our own script averages over energy, so counts and shares are approximate.", "A shell's centre is the mean energy of the middle 80% of its filled states, over all its element's atoms, and its marks are the means around their 10% and 90% points. Its count includes its share of the bonds, so a formally empty shell has one too.", "Energies are from the Fermi level, and states are counted down to −12 eV, or −17 for Ge 4s and Ge 4p. A shell may have gaps between its marks, so its centre is a mean and needn't be a level. Weight in a distant band can pull a mark far out, and the centre too.", "Densities of states are of both spins, and are converged to about 5%, except beside narrow peaks and in dips. Those at the Fermi level are averaged over about 0.1 eV, so beside a steep edge they take in its tail.", "The rest of the states lies in shells that aren't named, such as most elements' outer s, or in no orbital, as between the atoms. Most metals' empty p shells aren't projected on, so their neighbours' counts and shares take in part of that weight.", "The empty d shell of Ca is projected on for the shares, and not for the counts.", "The d shell of Ca is wide enough to take in part of the neighbours' states, so its weight at the Fermi level can be too high.", "These states are calculated without spin–orbit coupling, which would split Pt 5d."], "structure": {"cell": {"a": 4.276, "c": 10.123}, "sites": [["Ca", "2g", 0, 0.5, 0.2479], ["Pt", "1a", 0, 0, 0], ["Pt", "2g", 0, 0.5, 0.6283], ["Cu", "1b", 0.5, 0.5, 0], ["Ge", "1c", 0.5, 0.5, 0.5], ["Ge", "1d", 0, 0, 0.5], ["Ge", "2g", 0, 0.5, 0.8722]], "relaxed_in": "r²SCAN", "starting_structure": "a calculated one from the Alexandria database"}, "values": {"filled_shells": {"Pt 5d": {"electrons_per_atom": 9.0, "centre_eV": -4.02, "lower_mark_eV": -5.9, "upper_mark_eV": -2.0}, "Cu 3d": {"electrons_per_atom": 9.7, "centre_eV": -3.28, "lower_mark_eV": -4.3, "upper_mark_eV": -2.4}, "Ge 4s": {"electrons_per_atom": 1.5, "centre_eV": -9.12, "lower_mark_eV": -11.3, "upper_mark_eV": -2.6}, "Ge 4p": {"electrons_per_atom": 3.1, "centre_eV": -3.69, "lower_mark_eV": -6.7, "upper_mark_eV": -0.6}}, "states_at_the_fermi_level_per_eV_per_atom": 0.4, "mean_states_per_eV_per_atom_in_ranges_from_the_fermi_level": {"−1.5 to 0 eV": 0.45, "−0.3 to 0 eV": 0.4, "0 to 0.3 eV": 0.42, "0 to 1.5 eV": 0.34}, "shares_at_the_fermi_level_percent": {"Ge 4p": 44, "Pt 5d": 22, "Ca 3d": 17, "Ge 4s": 5, "Cu 3d": 4, "the rest": 9}, "states_at_the_fermi_level_per_eV_per_atom_of_its_element": {"Ca 3d": 0.33, "Pt 5d": 0.29, "Cu 3d": 0.15, "Ge 4s": 0.05, "Ge 4p": 0.44}}, "ground_state": {"method": "r²SCAN", "program": "our DFT code", "energy_above_hull_meV_per_atom": 12, "magnetic_order": "none"}, "notes_on_the_results": {"notes": ["Within 1.5 eV of the Fermi level the density of states, per eV and atom and averaged over about 0.1 eV, is highest (0.53) at −0.40 eV. Within 1.5 eV of the Fermi level it is lowest (0.22) at the upper end of that range."]}, "run_times": {"this_property": ["Our DFT code, r²SCAN single point with density of states, 2 runs (10 atoms, 256 k-points, 1,575-point k-mesh for the density of states): 28 to 31 s each on 16 vCPUs (AMD EPYC).", "Of these, the runs added for the analysis of the shells (methods run: r²SCAN) used 8.3 vCPU-minutes.", "Of these, the runs added for the analysis of the Fermi level (methods run: r²SCAN) used 7.5 vCPU-minutes.", "A calculation may also rest on runs that weren't added for it."]}}